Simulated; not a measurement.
{"formula": "CoAs3", "space_group": "Im-3", "property": "a first look at the phonon spectrum and its stability", "method": {"name": "harmonic phonons in a learned potential, starting from the crystal as relaxed in r²SCAN", "program": "the learned potential PET-MAD", "settings": {"potential": "PET-MAD"}, "run_in": "PET-MAD", "by_quantity": ["standard entropy: PET-MAD, harmonic, on a structure that the potential relaxed and DFT didn't, at 298 K", "heat capacity: PET-MAD, harmonic, at constant volume, on a structure that the potential relaxed and DFT didn't, at 298 K", "highest phonon at Γ without LO–TO splitting: PET-MAD, harmonic, on a structure that the potential relaxed and DFT didn't"], "in_general": "The potential, and not DFT, relaxes the crystal. Force constants come from moving each atom in a supercell. A potential has no electric fields or spins, so the LO–TO splitting is missing. In PET-MAD, 14 of 217 non-magnetic crystals known at room temperature have imaginary modes, and nine in ten of the stable ones' entropies lie within 8% of measured ones (CRC Handbook; Robie and Hemingway, 1995). The potential gives the forces, and no DFT is run. Our own scripts relax the crystal, and find the force constants and frequencies at the calculated wavevectors. phonopy interpolates, and the scripts sum over its modes."}, "notes": ["Harmonic phonons in the learned potential PET-MAD, which learned r²SCAN, from moving each atom in a supercell at least 16 Å across. The potential itself relaxed the crystal, to 17.28 Å³ per atom, and every value here is for that structure, which DFT didn't relax. The potential has no electric fields, so a polar insulator's LO–TO splitting is missing, and the top of its spectrum may be too low.", "Dispersion: every mode's frequency in cm⁻¹ along three lines from Γ, in the reciprocal axes of the conventional cell, up to the wave that doubles the primitive cell. A point with * is interpolated."], "values": {"has_no_imaginary_phonon_by_a_learned_potential": true, "lowest_optical_phonon_at_Γ_(negative_if_imaginary)_by_a_learned_potential_in_cm⁻¹": 120, "highest_phonon_at_Γ_without_the_LO_shift_by_a_learned_potential_in_cm⁻¹": 303, "lowest_phonon_among_the_waves_that_double_the_cell_(negative_if_imaginary)_by_a_learned_potential_in_cm⁻¹": 85, "most_imaginary_phonon_(negative_or_0_if_there_is_none)_by_a_learned_potential_in_cm⁻¹": 0, "top_of_the_phonon_spectrum_by_a_learned_potential_in_cm⁻¹": 316, "mean_phonon_frequency_by_a_learned_potential_in_cm⁻¹": 206, "ratio_of_the_lowest_phonon_gap's_upper_edge_to_its_lower_(1_if_there_is_no_gap)_by_a_learned_potential": 1, "zero-point_energy_by_a_learned_potential_in_meV_per_atom": 38.3, "vibrational_entropy_at_298_K_by_a_learned_potential_in_J/(K·mol_of_atoms)": 27.8, "harmonic_heat_capacity_at_298_K_by_a_learned_potential_in_J/(K·mol_of_atoms)": 22.8}, "structure": {"cell": {"a": 8.201}, "sites": [["Co", "8c", 0.25, 0.25, 0.25], ["As", "24g", 0, 0.1507, 0.3418]], "relaxed_in": "r²SCAN", "starting_structure": "a measured one from the Crystallography Open Database"}, "notes_on_the_results": {"notes": ["Stability: no mode is imaginary at the wavevectors that were calculated, and the interpolation finds none between them, though it can miss a weak instability to a uniform strain.", "At Γ the optical modes are at 120 (×3), 124 (×3), 162 (×3), 163, 163 (×3), 178 (×2), 185 (×2), 194, 199 (×3), 201 (×3), 237 (×3), 239, 245 (×3), 259 (×2), 280 (×3), 286, 289 (×3), 297 (×2) and 303 (×3) cm⁻¹. The whole spectrum's top is 316 cm⁻¹.", "On the zone's boundary, where a wave doubles the cell, the lowest mode at each point is 85 cm⁻¹ at N and 91 cm⁻¹ at H. The softest has 91% of its kinetic energy on As, and moves the atoms mostly across the wavevector. As moves furthest.", "The spectrum has no gap wider than 6 cm⁻¹.", "The mean frequency is 206 cm⁻¹. By element it is 261 for Co and 188 for As. At 298 K the root-mean-square displacement along one axis is 0.057 Å for Co and 0.067 Å for As.", "The zero-point energy is 38.3 meV per atom, and the vibrational free energy, with it, is −2 meV per atom at 298 K, −118 at 600 K and −330 at 1000 K. At 298 K the entropy is 27.8 and the heat capacity at constant volume 22.8 J/(K·mol of atoms), which is 92% of 3R. These leave out anharmonicity, thermal expansion and any part of the electrons or spins.", "Along (ζ, 0, 0), ζ = 0: 0 (×3), 120 (×3), 124 (×3), 162 (×3), 163, 163 (×3), 178 (×2), 185 (×2), 194, 199 (×3), 201 (×3), 237 (×3), 239, 245 (×3), 259 (×2), 280 (×3), 286, 289 (×3), 297 (×2), 303 (×3); ζ = 1/2: 64, 65, 104, 107, 108, 115, 123, 124, 130, 138, 150, 156, 157, 167, 168, 171, 180, 181, 187, 188, 189, 189, 199, 202, 204, 206, 210, 220, 227, 234, 241, 243, 247, 252, 257, 260, 277, 279, 281, 286, 289, 291, 296, 298, 302, 304, 304, 311; ζ = 1: 91 (×3), 113 (×3), 121 (×3), 128 (×3), 171 (×3), 176 (×2), 185, 193 (×3), 199 (×3), 214 (×3), 216 (×2), 232 (×2), 234, 255 (×3), 269 (×3), 279, 285 (×3), 300, 302 (×3), 316 (×2).", "Along (ζ, ζ, 0), ζ = 0: as above; ζ = 1/4*: 47, 53, 80, 112, 113, 117, 121, 127, 127, 153, 155, 155, 161, 163, 165, 172, 182, 185, 186, 186, 191, 194, 197, 199, 200, 202, 207, 220, 232, 239, 243, 243, 247, 250, 253, 256, 281, 285, 286, 287, 288, 290, 293, 294, 297, 303, 304, 307; ζ = 1/2: 85, 86, 89, 105, 112, 118, 127, 127, 129, 146, 151, 156, 158, 163, 165, 175, 176, 179, 180, 190, 192, 193, 193, 199, 203, 204, 208, 209, 233, 239, 242, 242, 247, 247, 257, 258, 279, 286, 287, 287, 288 (×2), 295, 296, 297, 304, 307, 312.", "Along (ζ, ζ, ζ), ζ = 0: as above; ζ = 1/2: 89 (×2), 109 (×3), 128 (×3), 136 (×3), 138, 175 (×3), 179 (×2), 182 (×3), 186, 193 (×3), 203 (×3), 215 (×3), 250 (×3), 256 (×2), 256, 282 (×3), 291 (×2), 295 (×3), 297, 305 (×3); ζ = 1: 91 (×3), 113 (×3), 121 (×3), 128 (×3), 171 (×3), 176 (×2), 185, 193 (×3), 199 (×3), 214 (×3), 216 (×2), 232 (×2), 234, 255 (×3), 269 (×3), 279, 285 (×3), 300, 302 (×3), 316 (×2)."]}, "run_times": {"this_calculation": ["The learned potential PET-MAD, relaxation, and finite-displacement phonons in a supercell (256 atoms, 96 displacements): 61 s on 4 vCPUs (AMD EPYC).", "phonopy, phonon spectrum and thermal properties from given force constants (16 atoms): 2 s on 4 vCPUs (AMD EPYC).", "phonopy, phonon dispersion from given force constants (16 atoms): 1 s on 4 vCPUs (AMD EPYC).", "Together these used 4.3 vCPU-minutes."]}}